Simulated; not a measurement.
{"formula": "Zn2SnO4", "space_group": "P4_122", "property": "point defect", "of": {"defect": "Sb on Sn's site"}, "method": {"name": "r²SCAN supercell at one k-point, searched from several starting structures in PBEsol, relaxed in VASP, given its energies by single points in our DFT code, corrected for its size, and set against HSE06's band edges, with VASP's changes of energy in a larger supercell of 280 atoms", "program": "VASP 6.6.1 for the supercells' structures, with our DFT code for their energies, our DFT code for the band edges and the permittivity, and pydefect 0.10.1 for the correction", "known_error": "Twenty donors' levels were 0.15 eV from measured ones on average, but the seven deeper than 0.1 eV were 0.4 off and the worst 1.4; formation energies were 0.5 eV off for Schottky and Frenkel pairs, nearly all in halides, and a like calculation of neutral oxygen vacancies was 0.8 eV off; those tests had no larger supercell. All those tests but the oxygen vacancies' had VASP's energies for the supercells, and not our DFT code's. The cells weren't relaxed again in our DFT code, which would usually change the energies only slightly."}, "notes": ["Charges from +1 to −1 were calculated, in a supercell of 112 atoms whose images lie 12.2 Å apart. There, at one mean-value k-point, away from Γ, VASP relaxed twelve defect structures with PBEsol, and then, with r²SCAN, the best at each charge that the defect held. A relaxation stops, often at its first step in the second functional, once it is predicted to gain under 4 meV more in the first or 8 meV in the second, and that gain is counted. One that runs out of steps may have up to 50 meV left. The size correction (after Kumagai and Oba) uses a static permittivity of 11.0.", "The remaining notes are on the crystal's structure and ground state.", "The gap of an oxide of Zn, Cd, In or tetravalent Sn in r²SCAN is often half the real one."], "caution": "Some of these results are doubtful; see the notes after them.", "structure": {"cell": {"a": 6.133, "c": 8.615}, "sites": [["Zn", "4a", 0, 0.2249, 0], ["Zn", "4c", 0.2538, 0.2538, 0.375], ["Sn", "4b", 0.5, 0.234, 0], ["O", "8d", 0.0102, 0.2554, 0.7561], ["O", "8d", 0.2574, 0.4776, 0.9901]], "relaxed_in": "r²SCAN", "starting_structure": "a calculated one from the Alexandria database"}, "values": {"host_band_gap_eV": 3.26, "stable_charges": [1, 0], "further_charges_may_be_stable": true, "transition_levels": [{"charges": "+1/0", "above_valence_band_eV": 3.23, "below_conduction_band_eV": 0.03, "kind": "shallow donor"}], "formation_energy_with_fermi_level_at_valence_band_top_eV": {"+1": -2.76, "0": 0.47}, "formation_energy_with_fermi_level_in_mid_gap_eV": -1.13, "growth_for_these_energies": {"favours_the_defect": "most", "chemical_potentials_from_elements_at_0_K_eV": {"Sb": -0.35, "Sn": -1.36}, "in_equilibrium_with": ["the phases into which the crystal would decompose, in its place", "solid Zn₇Sb₂O₁₂", "solid ZnSb₂O₄ from the Materials Project"]}}, "ground_state": {"method": "r²SCAN", "program": "our DFT code", "energy_above_hull_meV_per_atom": 8, "magnetic_order": "none"}, "notes_on_the_results": {"notes": ["Aligned by the mean electrostatic potential, HSE06's valence-band top lies 0.96 eV below r²SCAN's, and its conduction-band bottom 0.29 eV above r²SCAN's, whose gap is 2.01 eV with the supercell's settings. These values leave out spin–orbit coupling, which hardly changes the ground state's gap. Unless it is said below, a deep level stays put while those edges move, so its depth changes by that edge's shift.", "The formation energies and levels are from single points in our DFT code with r²SCAN, at the same k-point, on the structures that VASP relaxed: the perfect cell's and the defect's at a charge of +1. The elements' energies are our DFT code's too, as the chemical potentials are. The structures, the spins, the orbitals that decide which states count, the band masses and the changes in the larger supercell are VASP's. So are r²SCAN's own gap and band edges above. Any other structure's energy is VASP's, plus the two codes' difference at the nearest of those charges.", "With r²SCAN, VASP also relaxed the states that are stable or nearly so in a larger supercell, of 280 atoms whose images lie 16.2 Å apart, and corrected them likewise. That changed their energies by −0.02 eV at +1. The results include those changes, while the structures and any other state's energy are the first cell's. Counting from the valence-band top, the first cell alone gave (+1/0) shallow, about 0.028 eV from the conduction-band bottom by a hydrogen-like model.", "The level (+1/0) is shallow: no deeper state of its electron was found by a search that began in PBEsol, and a hydrogen-like model with a calculated band mass of 0.25 free-electron masses binds it by roughly 0.028 eV.", "At a charge of +1, it has 6 O at 1.96 to 2.03 Å, where Sn had 6 O at 2.03 to 2.11 Å.", "These energies put the crystal 8 meV per atom above its competing phases of other formulas, which is within the functional's error, so it is taken as level with them, which narrows the chemical potentials' range or fixes them.", "At a charge of −1 the extra electrons spread widely from each of the search's usual starting structures that settled in PBEsol, whose conduction band lies too low. So four distorted starting structures were relaxed again at a k-point where that band lies 0.85 eV higher. The lowest structure that kept those electrons localised was relaxed in r²SCAN at the usual k-point, but gave no such state there. A DX centre isn't ruled out.", "O₂ is taken as no richer than at 1000 K and 1 bar, and all else is at 0 K. With the Fermi level less than 2.76 eV above the valence-band top its energy is below zero, so it would form until it had pushed the Fermi level back.", "Only the nearest neighbours are listed, so longer bonds may be left out. HSE06 often makes so wide a gap too narrow, by a few tenths of an eV or, in the widest, by over 2 eV, so levels may lie further from one edge or both than is given, and one just inside the true gap may be missed. The edges' error also passes into the formation energies of charged states, and of those with a shallow or localised carrier."]}, "run_times": {"this_property": ["Our DFT code, HSE06 single point with band energies (28 atoms, 32 k-points, bands at 2 k-points): 2.3 min on 16 vCPUs (AMD EPYC).", "Our DFT code, r²SCAN single point with band energies (28 atoms, 64 k-points, bands at 4 k-points): 20 s on 4 vCPUs (AMD EPYC).", "Our DFT code, r²SCAN DFPT Γ-point phonons, permittivity and Born charges with their ground state (28 atoms, 54 k-points, further k-points of its own for the field's response): 2.7 min on 16 vCPUs (AMD EPYC).", "pydefect, finite-size charge corrections, 16 runs: 2 to 4 s each on 4 vCPUs (AMD EPYC), summing to 44 s.", "Our DFT code, r²SCAN single point, 2 runs (112 atoms, 1 k-point): 27 s and 36 s (charged cell) on 4 vCPUs (Intel Xeon).", "Its runs, timed or not, include those on the perfect crystal, and any on an element, but not those behind its hull of competing phases."]}}